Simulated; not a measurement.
{"formula": "CuTiTeO6", "space_group": "C2/c", "property": "magnetic ground state among collinear orders", "method": {"name": "r²SCAN", "program": "dft", "known_error": "On insulators without a U in our tests, it told rightly whether a magnet has a net moment or is an antiferromagnet in 124 of 135, missed measured ordered moments by 0.4 μB on average, and gave an order to 9 of 22 that really have none. Its competing phases and elements may have used any of our builds. Put on one zero, their energies agreed within 0.13 meV per atom in nine of ten, but about one magnetic run in fifty ended in another state."}, "notes": ["The moments are spins alone, and a site's is that within a sphere whose radius is about 0.4 of its atom's shortest bond.", "A label such as O2 counts that element's sites, in the structure's order.", "The values with spin–orbit coupling rest on a further run, with no atom moved and the spins started along c. All the others leave it out."], "caution": "Some of these results are doubtful; see the notes after them.", "values": {"magnetic_order": "antiferromagnetic", "kind_of_order_is_decided_in_this_method": true, "net_moment_μB_per_formula_unit": 0.0, "site_moments_μB": {"Cu": [0.71, -0.71], "O2": [0.06, -0.06], "O1": [0.05, -0.05]}, "with_spin_orbit": {"sizes_of_spin_moments_μB": {"Cu": 0.71}}, "without_it_on_the_same_k_points": {"sizes_of_spin_moments_μB": {"Cu": 0.71}}, "list_of_orders_from_another_structure_or_filling": [{"order": "spins opposed in half of the Cu–Cu pairs at 4.43 Å and 2/3 at 5.08 Å", "energy_meV_per_magnetic_atom": -13.2}, {"order": "spins opposed in none of the Cu–Cu pairs at 4.43 Å and 2/3 at 5.08 Å", "energy_meV_per_magnetic_atom": -2.9}, {"order": "spins opposed in half of the Cu–Cu pairs at 4.43 Å and 1/3 at 5.08 Å", "energy_meV_per_magnetic_atom": -0.3}, {"order": "parallel spins", "energy_meV_per_magnetic_atom": 0}, {"order": "the ground state's order (spins opposed in all of the Cu–Cu pairs at 4.43 Å and 2/3 at 5.08 Å)", "energy_meV_per_magnetic_atom": 1.2}]}, "structure": {"cell": {"a": 4.936, "b": 9.146, "c": 9.034, "beta": 91.41}, "sites": [["Cu", "4a", 0, 0, 0], ["Ti", "4e", 0, 0.3042, 0.25], ["Te", "4e", 0, 0.6293, 0.25], ["O", "8f", 0.1605, 0.4719, 0.364], ["O", "8f", 0.1799, 0.144, 0.3711], ["O", "8f", 0.1852, 0.2237, 0.8612]], "relaxed_in": "r²SCAN", "starting_structure": "a calculated one from the Alexandria database"}, "ground_state": {"method": "r²SCAN", "program": "dft", "energy_above_hull_meV_per_atom": 67}, "notes_on_the_results": {"notes": ["By their coarse meshes of k-points, the list's energies can be several meV off.", "The runs in the list of orders had another structure, spin state or filling of the orbitals than the ground state, so their energies don't measure the coupling of its spins.", "The crystal's relaxation began in space group P-31c with 18 atoms in the primitive cell, and didn't keep that symmetry.", "The crystal lies 67 meV per atom above another structure of this formula, one from our own calculations in space group Pc.", "Spins are opposed in all of the Cu–Cu pairs at 4.52 Å and in none at 4.94 Å. The spins form alternating (011) layers, 3.2 Å apart.", "This is the lowest state found from 16 collinear starts. The list's distances and energies, per Cu, are from rougher runs with fewer k-points, on the structure to which parallel spins first relaxed. With the two compared states relaxed and with the full k-points, this state lies 6.3 meV per Cu below parallel spins. The order that is lowest in the list ends 2.0 meV per Cu above this one. The list leaves out further states, from −2.5 up. In the list, the states at −0.3, 0 and +1.2 are metals.", "Parallel spins gain 265 meV per Cu on leaving the crystal's symmetry, under which the electrons share a degenerate level's orbitals equally. That comes from filling some of those orbitals rather than others, together with the distortion, and mostly from the filling if the atoms hardly move. The comparison of the orders allows for it.", "Without a U, the gap in r²SCAN of a compound with moments on an open d shell can be several times too narrow."]}}